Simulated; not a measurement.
{"formula": "Hf2Ti3Fe2", "space_group": "C2/m", "property": "electric field gradients and quadrupole couplings", "method": {"name": "r²SCAN", "program": "dft", "known_error": "In our tests on 74 crystals, none a known magnet or with a U, 83 quadrupole couplings lay typically 10% from the measured ones, but small ones can be far off, and in four salts with nearly degenerate d orbitals Fe's Mössbauer splittings were mostly 1.6 to 3 times too large."}, "notes": ["The gradients are for atoms at rest. Vzz is the tensor's principal value of largest size. A coupling is the size of eQVzz/h, for the isotope's tabulated quadrupole moment Q (Stone, IAEA, INDC(NDS)-0833, 2021). A site's number counts its element's sites in the structure's order.", "Spin–orbit coupling is left out, which can move the gradients at and beside Hf. In our tests it moved some heavy elements' by next to nothing, and Bi's in Bi₂Se₃ by over half.", "The gradients are those of the magnetic state, whose order, uneven filling of the orbitals or slight distortion can give a site a gradient or an asymmetry that the structure's symmetry forbids. Where it makes a site's atoms differ, the largest is given. An NQR line leaves out the hyperfine field of that order, which would split it.", "The remaining notes are on the crystal's structure and ground state.", "r²SCAN puts the magnetic metals Cr, Fe and Co too low in energy beside many of their compounds, so one that has been made can seem unstable, most of all where that element is among its competing phases.", "r²SCAN can give a metal moments that are too large, or that the real one lacks, and can choose the wrong order."], "caution": "Some of these results are doubtful; see the notes after them.", "structure": {"cell": {"a": 10.562, "b": 3.141, "c": 7.737, "beta": 114.92}, "sites": [["Hf", "4i", 0.3504, 0, 0.1937], ["Ti", "2a", 0, 0, 0], ["Ti", "4i", 0.1207, 0, 0.4388], ["Fe", "4i", 0.3336, 0, 0.7668]], "relaxed_in": "r²SCAN", "starting_structure": "a calculated one from the Alexandria database"}, "values": {"sites": {"Hf": {"Vzz_1e21_V_per_m2": 6.09, "asymmetry": 0.35, "isotope": "177Hf", "quadrupole_coupling_size_MHz": 496, "highest_NQR_line_MHz": 105}, "Ti1": {"Vzz_1e21_V_per_m2": 3.03, "asymmetry": 0.55, "Vzz_axis": "at 90° to its shortest bond (to Fe)", "isotope": "49Ti", "quadrupole_coupling_size_MHz": 18.1, "highest_NQR_line_MHz": 3.75}, "Ti2": {"Vzz_1e21_V_per_m2": -1.49, "asymmetry": 0.0, "Vzz_axis": "at 57° to its shortest bond (to Fe)", "isotope": "49Ti", "quadrupole_coupling_size_MHz": 8.93, "highest_NQR_line_MHz": 1.91}, "Fe": {"Vzz_1e21_V_per_m2": 3.91, "asymmetry": 0.11}}}, "ground_state": {"method": "r²SCAN", "program": "dft", "energy_above_hull_meV_per_atom": 99, "magnetic_order": "antiferromagnetic"}, "notes_on_the_results": {"notes": ["At Hf and Fe, a coarser mesh of k-points may change the gradient by up to a quarter, or by 0.04 × 10²¹ V/m² where it is small."]}, "run_times": {"this_property": ["r²SCAN single point with electric field gradients, 2 runs (14 atoms, spin-polarised): 95 s (400 k-points) and 3.8 min (960 k-points) on 16 vCPUs."]}}